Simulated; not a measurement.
{"formula": "Ca2CuSi", "space_group": "P2_1/m", "property": "plasma frequency and Fermi velocity", "method": {"name": "r²SCAN", "program": "The DFT code and BoltzTraP2 26.3.1", "known_error": "In our tests on 28 metals, its plasma frequencies missed the measured ones by 13% in the median and were mostly too high, most of all in the magnets Fe and FeSn, at 1.7 and 2.6 times the measured."}, "notes": ["BoltzTraP2 interpolated the bands from 300 irreducible k-points. The sums over the Fermi surface are at 300 K, without spin–orbit coupling. The plasma frequency is Drude's, unscreened. All electrons are taken to have one mean free path λ, which isn't calculated. Correlations that make electrons heavier are left out.", "These are the figures of the magnetic order that is given, and can change much with that order."], "caution": "The crystal's structure or ground state is in some doubt; see the notes after the results.", "values": {"plasma_frequency_eV": 2.48, "rms_fermi_velocity_1e5_m_per_s": 3.64, "resistivity_times_mean_free_path_1e-16_ohm_m2": 31.4, "lowest_plasma_frequency_eV": 1.45, "highest_plasma_frequency_eV": 3.32, "resistivity_times_mean_free_path_along_best_axis_1e-16_ohm_m2": 19.3, "resistivity_times_mean_free_path_along_worst_axis_1e-16_ohm_m2": 75.8, "spin_polarisation_of_current_percent": -13}, "structure": {"cell": {"a": 5.786, "b": 4.248, "c": 8.32, "beta": 108.77}, "sites": [["Ca", "2e", 0.2144, 0.25, 0.4358], ["Ca", "2e", 0.7114, 0.25, 0.9226], ["Cu", "2e", 0.691, 0.25, 0.269], ["Si", "2e", 0.1597, 0.25, 0.7834]], "relaxed_in": "r²SCAN", "starting_structure": "a calculated one from the Alexandria database"}, "ground_state": {"method": "r²SCAN", "program": "dft", "energy_above_hull_meV_per_atom": 54, "magnetic_order": "ferromagnetic", "kind_of_order_is_decided_in_this_method": false}, "notes_on_the_results": {"notes": ["The plasma frequency is 3.32 eV along b, 2.32 at 11° from a and 1.45 at 11° from the normal to the ab plane, with a root mean square of 2.48.", "The resistivity times λ is 19.3 × 10⁻¹⁶ Ω m² along b, 32.6 at 14° from a and 75.8 at 14° from the normal to the ab plane, with a harmonic mean of 31.4.", "The mean plasma frequency is 1.64 eV for the majority spin and 1.87 eV for the minority spin, which add in squares. In these sums the two spins have 0.23 and 0.20 states per eV and atom, with root-mean-square velocities of 3.30 and 3.99 × 10⁵ m/s. With one relaxation time, the current's spin polarisation is 13%, in favour of the minority spin.", "The remaining notes are on the crystal's structure and ground state.", "Another structure of this formula, one from Alexandria in space group R3m, lies 19 meV per atom below the crystal.", "The magnetic order is undecided, since a rougher run with opposed spins, which are slight within the atomic spheres, ended near or below parallel spins and wasn't followed up. DFT often gives a metal weak moments that the real one lacks, so this one's may not be real."]}, "run_times": {"this_property": ["r²SCAN single point with band energies, 3 runs (8 atoms, 480 k-points, spin-polarised): from 22 s (bands at 112 k-points) to 26 s (bands at 320 k-points) on 16 vCPUs (AMD EPYC), summing to 73 s.", "BoltzTraP2, band interpolation and Boltzmann transport, 2 runs (8 atoms): 3 s (10 bands, 112 irreducible k-points) and 3 s (11 bands, 300 irreducible k-points) on 4 vCPUs (AMD EPYC).", "Together these used 20 vCPU-minutes."]}}